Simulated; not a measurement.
{"formula": "TiSb3S8", "space_group": "R-3m", "property": "Mössbauer parameters", "of": {"nucleus": "121Sb"}, "method": {"name": "r²SCAN+rVV10", "program": "dft", "known_error": "In our tests its isomer shifts missed 16 measured ones by 0.5 mm/s on average, and its quadrupole couplings missed 83 measured ones of various elements, three of them Sb's, by 10% in the median."}, "notes": ["The parameters are for atoms at rest. Velocities are for the γ ray of 37.13 keV. The coupling is eQVzz, for the ground level's tabulated quadrupole moment Q of −543 mb (Stone, IAEA, INDC(NDS)-0833, 2021).", "The isomer shift is against InSb, from the density at the nucleus by a straight line that is fitted to the measured shifts of 16 sites. In our tests that line put InSb itself at +0.47 mm/s, and not at zero. How well it ranks similar crystals hasn't been tested.", "Spin–orbit coupling is left out, which can move the gradients at and beside Sb. In our tests it moved some heavy elements' by next to nothing, and Bi's in Bi₂Se₃ by over half."], "values": {"sites": {"Sb": {"isomer_shift_mm_per_s": -2.61, "quadrupole_coupling_mm_per_s": 1.04, "Vzz_1e21_V_per_m2": -2.36, "asymmetry": 0.61, "Vzz_axis": "at 53° to its shortest bond (to S)"}}}, "structure": {"cell": {"a": 7.314, "c": 17.761}, "sites": [["Ti", "3a", 0, 0, 0], ["Sb", "9e", 0.5, 0, 0], ["S", "6c", 0, 0, 0.2459], ["S", "18h", 0.1576, 0.8424, 0.0801]], "relaxed_in": "r²SCAN+rVV10", "starting_structure": "a calculated one from the Alexandria database"}, "ground_state": {"method": "r²SCAN+rVV10", "program": "dft", "energy_above_hull_meV_per_atom": 61, "magnetic_order": "none"}, "notes_on_the_results": {"notes": ["By Löwdin's projections, Sb's valence shell holds 1.66 s and 2.39 p electrons, of which the p orbital along the axis of Vzz holds 0.81 electrons, and the two across it 0.79 each on average. These counts move charge from anions to cations, so they compare only between sites with like neighbours, and to about 0.03 electron. In our tests an imbalance of under 0.2 electron followed the gradient poorly. In a few test crystals an s electron was worth about −19 mm/s of shift, and a p electron +1.", "The remaining notes are on the crystal's structure and ground state.", "The crystal's relaxation began in space group C2/m with 12 atoms in the primitive cell, and ended within 0.03 Å of the higher symmetry of space group R-3m."]}, "run_times": {"this_property": ["r²SCAN+rVV10 single point with electric field gradients, 2 runs (12 atoms): 7 s (7×7×7 k-mesh) and 13 s (9×9×9 k-mesh) on 16 vCPUs (AMD EPYC).", "r²SCAN+rVV10 single point (12 atoms, 7×7×7 k-mesh): 12 s on 16 vCPUs (AMD EPYC).", "Together these used 8.5 vCPU-minutes."]}}